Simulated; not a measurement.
{"series": "Rh(Cp)* + H* → Rh* + CpH* (CpH is cyclopentadiene, C5H6) (Cp is cyclopentadienyl, C5H5), on the clean faces of conductors", "what_changes": "the face", "about": "These values are gathered from the members' own records, and the series may have further members that aren't given here. A pair of members is compared in the methods that have both. The methods disagree on it if two put it in opposite orders, each by more than any stated margin, and it's otherwise too close to tell if one is within that margin. Signs are counted likewise. A percentage is null where the mean size is within the margin. Agreement between methods doesn't show that they're right.", "quantities": [{"quantity": "the reaction's energy, in eV", "methods_and_checks": ["Plane-wave PAW DFT. rev-vdW-DF2 made the structures and vibrations, from starts that learned potentials proposed, and r²SCAN+rVV10, optB88-vdW and RPBE are single points on those structures. optB88-vdW is close kin to rev-vdW-DF2, so their agreement shows little, and RPBE has no dispersion, so it binds large fragments too weakly. A star marks what is adsorbed. Each fragment is alone in its cell on a clean face, where a film that grows is crowded and rough. Energies are electronic, with no zero-point energy unless they say so. Against 9 binding energies of H, O and small molecules on Ru, Rh and Ir, derived from measurements, the mean absolute error was 0.33 eV (29% of the mean size) in rev-vdW-DF2, 0.49 (43%) in r²SCAN+rVV10, 0.33 (29%) in optB88-vdW and 0.29 (25%) in RPBE. In rev-vdW-DF2, all of them were too strong. RPBE's error is mostly that of NH₃ and two alkanes, which it binds too weakly or not at all. In rev-vdW-DF2, 7 differences between them of over 0.2 eV (0.61 on average) were 25% off, and 100% had the right sign. So rev-vdW-DF2 missed our pass mark (0.2 eV and 25%, with differences under 50% off and 85% right in sign). Trends between faces are barely tested. No measured case had a halogen, a precursor or a large ligand, or was on Mo or a compound. In all 26 whole reactions that were checked against tabulated enthalpies (of metal halides, carbonyls and RuO₄), all four methods put the way from the gaseous precursor to the film too far uphill, by a mean 1.6 to 1.9 eV a molecule (47% to 57% of the mean size). Their spread doesn't show this error, and how it's shared among the steps is unknown."], "members": [{"member": "MnP-type RhSi(011)", "rev-vdW-DF2": 0.77, "r²SCAN+rVV10": 0.95, "optB88-vdW": 0.74, "RPBE": 1.24}, {"member": "Rh(100)", "rev-vdW-DF2": 0.3, "r²SCAN+rVV10": 0.29, "optB88-vdW": 0.3, "RPBE": 0.79}, {"member": "Rh(111)", "rev-vdW-DF2": 0.7, "r²SCAN+rVV10": 0.74, "optB88-vdW": 0.68, "RPBE": 1.22}, {"member": "Rh(211)", "note": "Rh(Cp)* has a ring that lies on the slab, and holds its Rh by only one carbon, so it's well on the way to splitting.", "rev-vdW-DF2": 0.42, "r²SCAN+rVV10": 0.52, "optB88-vdW": 0.34, "RPBE": 0.3}, {"member": "RhAl(110)", "rev-vdW-DF2": 0.78, "r²SCAN+rVV10": 0.84, "optB88-vdW": 0.81, "RPBE": 1.08}], "agreement": {"margin": 0.05, "all methods but RPBE": {"on_each_member's_sign": {"agree": 5, "disagree": 0}, "on_each_pair's_order": {"agree": 8, "disagree": 1, "too_close_to_tell": 1}}, "all methods": {"on_each_member's_sign": {"agree": 5, "disagree": 0}, "on_each_pair's_order": {"agree": 6, "disagree": 3, "too_close_to_tell": 1}}, "r²SCAN+rVV10 against rev-vdW-DF2": {"on_each_member's_sign": {"agree": 5, "disagree": 0}, "on_each_pair's_order": {"agree": 9, "disagree": 0, "too_close_to_tell": 1}, "mean_difference": 0.074, "mean_absolute_difference_as_percent_of_the_mean_size": 13.1, "mean_absolute_difference_in_changes_between_members_as_percent_of_their_mean_size": 33.6}, "optB88-vdW against rev-vdW-DF2": {"on_each_member's_sign": {"agree": 5, "disagree": 0}, "on_each_pair's_order": {"agree": 8, "disagree": 0, "too_close_to_tell": 2}, "mean_difference": -0.02, "mean_absolute_difference_as_percent_of_the_mean_size": 5.4, "mean_absolute_difference_in_changes_between_members_as_percent_of_their_mean_size": 19.1}, "RPBE against rev-vdW-DF2": {"on_each_member's_sign": {"agree": 5, "disagree": 0}, "on_each_pair's_order": {"agree": 6, "disagree": 2, "too_close_to_tell": 2}, "mean_difference": 0.332, "mean_absolute_difference_as_percent_of_the_mean_size": 64.0, "mean_absolute_difference_in_changes_between_members_as_percent_of_their_mean_size": 112.2}}}, {"quantity": "the barrier, as the rise from the reactants to the highest of them, the top and the products, in eV", "methods_and_checks": ["Plane-wave PAW DFT. rev-vdW-DF2 made the structures and vibrations, from starts that learned potentials proposed, and r²SCAN+rVV10, optB88-vdW and RPBE are single points on those structures. optB88-vdW is close kin to rev-vdW-DF2, so their agreement shows little, and RPBE has no dispersion, so it binds large fragments too weakly. A star marks what is adsorbed. Each fragment is alone in its cell on a clean face, where a film that grows is crowded and rough. Energies are electronic, with no zero-point energy unless they say so. Against 15 barriers of small molecules on Ru, Rh, Ir and NiAl, derived from measurements (three are those of functionals that match molecular beams, one of them RPBE), the mean absolute error was 0.41 eV (46% of the mean size) in rev-vdW-DF2, 0.50 (55%) in r²SCAN+rVV10, 0.35 (39%) in optB88-vdW and 0.16 (18%) in RPBE. On average rev-vdW-DF2 put the 7 from the gas 0.56 eV (77%) too low, the 5 splittings on the surface 0.29 eV (31%) too low and the 3 recombinations 0.28 eV (22%) too high. In rev-vdW-DF2, 29 differences between them of over 0.2 eV (0.87 on average) were 58% off, and 86% had the right sign. So rev-vdW-DF2 missed our pass mark (0.2 eV and 25%, with differences under 50% off and 85% right in sign). RPBE met it. Trends between faces are barely tested. No measured case had a halogen, a precursor or a large ligand, or was on Mo or a silicide. In all 26 whole reactions that were checked against tabulated enthalpies (of metal halides, carbonyls and RuO₄), all four methods put the way from the gaseous precursor to the film too far uphill, by a mean 1.6 to 1.9 eV a molecule (47% to 57% of the mean size). Their spread doesn't show this error, and how it's shared among the steps is unknown."], "members": [{"member": "MnP-type RhSi(011)", "note": "On the lowest proposed path DFT couldn't converge this step's saddle, so the barrier is only an estimate, which may be too high or too low. ", "r²SCAN+rVV10": 2.48, "optB88-vdW": 2.32, "RPBE": 2.51}, {"member": "Rh(100)", "note": "On the lowest proposed path DFT couldn't converge this step's saddle, so the barrier is only an estimate, which may be too high or too low.", "r²SCAN+rVV10": 1.53, "optB88-vdW": 1.6, "RPBE": 2.15}, {"member": "Rh(111)", "note": "On the lowest proposed path DFT couldn't converge this step's saddle, so the barrier is only an estimate, which may be too high or too low. ", "r²SCAN+rVV10": 1.81, "optB88-vdW": 1.65, "RPBE": 1.91}, {"member": "Rh(211)", "note": "On the lowest proposed path DFT couldn't converge this step's saddle, so the barrier is only an estimate, which may be too high or too low. Rh(Cp)* has a ring that lies on the slab, and holds its Rh by only one carbon, so it's well on the way to splitting. ", "r²SCAN+rVV10": 0.94, "optB88-vdW": 0.88, "RPBE": 0.84}, {"member": "RhAl(110)", "note": "On a rigid slab the saddle has no imaginary mode, so its lowest one is left out of the rates. ", "rev-vdW-DF2": 1.9, "r²SCAN+rVV10": 2.04, "optB88-vdW": 1.76, "RPBE": 1.95}]}]}